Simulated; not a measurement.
{"formula": "Zr3NiSi3", "space_group": "C2/m", "property": "optical response and colour of a metal", "method": {"name": "r²SCAN", "program": "dft", "known_error": "In our tests on 21 metals, its reflectance near 633 nm missed the measured one by 4 percentage points in the median, but by 19 to 28 in copper, TiN and AuAl₂, and in an earlier test by 38 in VN."}, "notes": ["The spectrum is that of independent particles, without local fields or spin–orbit coupling. The free electrons' damping isn't calculated, but taken as 0.1 eV. The transitions between bands are smeared by 0.1 eV, and their lifetimes, which would smooth peaks and dips, are left out.", "A reflectance is a flat surface's at normal incidence, and the colour is that of its mirror reflection in daylight. They and ε are means over polarisations. The film is free-standing and has that mean ε, and the sunlight is AM1.5G. The sphere is far smaller than the wavelength, and a value for a range is a mean over photon energy.", "The lowest plasmon is taken as the first energy at which ε₁ rises through zero with an ε₂ under 2, or under 5 if that zero is sharp. The strongest peak of energy loss can lie far higher. Over 8 eV ε₁ often grazes zero, so the plasmon can be many eV wide, and another zero could have counted. Its energy hasn't been tested against measurement."], "structure": {"cell": {"a": 9.854, "b": 3.853, "c": 12.945, "beta": 110.13}, "sites": [["Zr", "4i", 0.0219, 0, 0.3786], ["Zr", "4i", 0.1062, 0, 0.9205], ["Zr", "4i", 0.2472, 0, 0.227], ["Ni", "4i", 0.2609, 0, 0.6026], ["Si", "4i", 0.3621, 0, 0.4567], ["Si", "4i", 0.3861, 0, 0.924], ["Si", "4i", 0.4643, 0, 0.7647]], "relaxed_in": "r²SCAN", "starting_structure": "a calculated one from the Alexandria database"}, "values": {"unscreened_plasma_energy_of_free_electrons_eV": 2.41, "least_unscreened_plasma_energy_over_polarisations_eV": 2.21, "polarisation_of_plasmon_and_onset": "in the direction in which the crystal conducts best", "lowest_plasmon_eV": 18.3, "interband_onset_eV": null, "reflectance_percent": {"450 nm": 45, "550 nm": 47, "633 nm": 51, "650 nm": 51}, "permittivity_at_633_nm": {"ε1": 3.9, "ε2": 20}, "interband_ε2": {"0.5 eV": 63, "0.75 eV": 42, "1 eV": 30, "1.25 eV": 27, "1.5 eV": 24, "2 eV": 20, "3 eV": 15, "5 eV": 11}, "colour_CIELAB": {"L*": 75, "a*": 2, "b*": 3, "C*": 4}, "sunlight_absorbed_by_an_opaque_piece_percent": 47, "daylight_through_a_10_nm_film_percent": 26, "width_of_hyperbolic_range_eV": 0.0, "absorption_of_a_small_sphere_in_water_um2_per_um3": {"400 to 700 nm": 13, "700 to 1350 nm": 5.1}, "mean_interband_ε2_from_800_to_2500_nm": 34}, "ground_state": {"method": "r²SCAN", "program": "dft", "energy_above_hull_meV_per_atom": 0, "magnetic_order": "none"}, "notes_on_the_results": {"notes": ["The free electrons' plasma energy is 2.41 eV (2.6 at 34° from a, 2.4 at 54° from c and 2.2 along b). The plasmon is given for light polarised in the direction in which the crystal conducts best. That polarisation's ε₁ first rises through zero at 0.27 eV, but with an ε₂ of 119 that is too damped to count as a plasmon. The lowest zero that is sharp, or has little loss, is the plasmon at 18.30 eV.", "For light polarised in the direction in which the crystal conducts best, the ε₂ of the transitions between bands is already over 1 at 0.3 eV, the lowest energy that is looked at, so no onset is given. A clear window, in which it stays under 1 just above the plasmon, is looked for only where the plasmon lies under 5 eV.", "At 633 nm, depending on the polarisation, the reflectance runs from 49 to 53%, a contrast of 4 points.", "The absorption of a small sphere of it in water has no strong, clear peak between 0.5 and 5 eV, but rises to 43 μm² per μm³ by 5 eV. The sphere's plasmon needs ε₁ near −3.5 and a small ε₂.", "From 0.38 eV to 1.31 eV, ε₁ is negative for one polarisation and positive for another, and that is the widest of several such stretches. But to count as hyperbolic it has to be larger in size than ε₂ in both, and no such range is 0.05 eV wide. Within that stretch it comes nearest at 0.64 eV, where ε is −17 + 57i along c and 11 + 35i along b."]}, "run_times": {"this_property": ["r²SCAN single point with independent-particle optics (14 atoms, 288 k-points, 109 empty bands, k·p interpolation between the k-points): 16 min on 16 vCPUs (AMD EPYC)."]}}